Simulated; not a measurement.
{"formula": "SrPt2Ga4", "space_group": "Pnma", "property": "relaxed structure and formation energy", "method": {"name": "r²SCAN", "program": "our DFT code", "known_error": "On alloys and other crystals with few anions or none in our tests, it missed measured formation enthalpies by 0.05 eV per atom and volumes by 1.5% on average. Its competing phases and elements may have used any of our builds. Put on one zero, their energies agreed within 0.13 meV per atom in nine of ten, but about one magnetic run in fifty ended in another state."}, "notes": ["A learned potential took the relaxation's first steps, and DFT finished it. No distortion of lower symmetry was looked for, except any that an order of spins or orbitals brings, so the crystal may be unstable against one.", "The values with spin–orbit coupling rest on a further run, with no atom moved. All the others leave it out. In our tests on six compounds, our DFT code and VASP differed by 0.01 eV per atom on average in the coupling's effect on the formation energy.", "The hull is built from a list of measured and predicted phases of these elements, in the same method. Most of those were relaxed by a learned potential and then loosely by DFT, which in a few left the potential's cell as it was.", "In our tests the cohesive energies of 22 transition metals missed by 0.4 eV per atom on average, and a compound carries its elements' errors in proportion.", "The states at the Fermi level are averaged over about 0.1 eV.", "A label such as Pt1 counts that element's sites, in the structure's order.", "The formation energy is relative to fcc Sr (ferromagnetic in r²SCAN, unlike the real metal; the moments lower that metal by about 8 meV per Sr atom), fcc Pt and α-Ga.", "Our list of phases has no other structure of this formula, so none was compared."], "values": {"formation_energy_eV_per_atom": -0.729, "energy_above_hull_meV_per_atom": 50, "cohesive_energy_eV_per_atom": 4.23, "band_gap_eV": 0.0, "states_at_fermi_level_per_eV_per_atom": 0.37, "unenhanced_sommerfeld_coefficient_mJ_per_K2_per_mol_of_atoms": 0.88, "density_g_per_cm3": 9.82, "volume_Å3_per_atom": 18.28, "magnetic_order": "none", "formation_energy_with_spin_orbit_eV_per_atom": -0.716, "band_gap_with_spin_orbit_eV": 0.0, "states_at_fermi_level_with_spin_orbit_per_eV_per_atom": 0.37, "dimensions_of_bonding": 3, "is_polar": false, "nearest_neighbours_Å": {"Pt–Ga": 2.53, "Sr–Ga": 3.07}, "neighbours": {"Sr": "10 Ga at 3.07 to 3.36 Å and 6 Pt at 3.29 to 3.53 Å", "Pt1": "7 Ga at 2.53 to 2.65 Å and 3 Sr (2 at 3.36 and 1 at 3.53 Å)", "Pt2": "7 Ga at 2.54 to 2.84 Å and 3 Sr (2 at 3.29 and 1 at 3.51 Å)", "Ga1": "4 Pt (1 at 2.53, 1 at 2.54 and 2 at 2.73 Å), 7 Ga (1 at 2.79, 2 at 3.17 and 4 at 3.28 Å) and 1 Sr at 3.36 Å", "Ga2": "3 Pt at 2.61 Å, 4 Ga (1 at 2.68, 1 at 2.76 and 2 at 3.16 Å) and 3 Sr (2 at 3.08 and 1 at 3.27 Å)", "Ga3": "4 Pt (2 at 2.63 and 2 at 2.65 Å), 5 Ga (1 at 2.68, 2 at 3.16 and 2 at 3.17 Å) and 3 Sr (2 at 3.13 and 1 at 3.30 Å)", "Ga4": "3 Pt (2 at 2.60 and 1 at 2.84 Å), 4 Ga (1 at 2.76, 1 at 2.79 and 2 at 3.28 Å) and 3 Sr (2 at 3.07 and 1 at 3.22 Å)"}, "lowest_mixture_of_other_formulas": [{"formula": "SrPt3Ga5", "space_group": "Pnma", "share_of_atoms": 0.643, "formation_energy_eV_per_atom": -0.788, "structure_is_by_analogy": true}, {"formula": "SrPtGa3", "space_group": "Cmcm", "share_of_atoms": 0.357, "formation_energy_eV_per_atom": -0.761, "structure_is_by_analogy": true}], "energy_above_that_mixture_meV_per_atom": 50}, "structure": {"cell": {"a": 17.333, "b": 4.404, "c": 6.707}, "sites": [["Sr", "4c", 0.1391, 0.25, 0.0112], ["Pt", "4c", 0.2148, 0.25, 0.522], ["Pt", "4c", 0.465, 0.25, 0.7563], ["Ga", "4c", 0.0697, 0.25, 0.4795], ["Ga", "4c", 0.3099, 0.25, 0.2196], ["Ga", "4c", 0.3145, 0.25, 0.8206], ["Ga", "4c", 0.4633, 0.25, 0.3326]], "relaxed_in": "r²SCAN", "before_relaxation": {"source": "a calculated one from the Alexandria database", "space_group": "Pnma", "cell": {"a": 17.635, "b": 4.445, "c": 6.709}, "sites": [["Sr", "4c", 0.1388, 0.25, 0.0109], ["Pt", "4c", 0.2161, 0.25, 0.5205], ["Pt", "4c", 0.4637, 0.25, 0.7577], ["Ga", "4c", 0.0716, 0.25, 0.487], ["Ga", "4c", 0.3111, 0.25, 0.2193], ["Ga", "4c", 0.3149, 0.25, 0.8177], ["Ga", "4c", 0.4635, 0.25, 0.3323]]}}, "notes_on_the_results": {"notes": ["No lower state came from starting with parallel or opposed spins."]}, "run_times": {"relaxation_and_ground_state": ["The learned potential PET-MAD, first guess at the structure, which DFT may not use (28 atoms): 13 s on 4 vCPUs (AMD EPYC).", "Our DFT code, r²SCAN single point, 2 runs (28 atoms): 34 s (60 k-points, light settings) and 49 s (24 k-points, spin-polarised) on 4 vCPUs (Intel Xeon).", "Our DFT code, r²SCAN single point, 10 runs: from 13 s (28 atoms, 80 k-points, light settings) to 82 s (28 atoms, 60 k-points, spin-polarised, light settings) on 16 vCPUs (Intel Xeon), summing to 7.6 min.", "Our DFT code, r²SCAN relaxation, 2 runs (28 atoms): 86 s (160 k-points, 5 steps) and 87 s (84 k-points, 6 steps) on 16 vCPUs (Intel Xeon).", "Our DFT code, r²SCAN single point with band energies (28 atoms, 100 k-points, bands at 118 k-points): 82 s on 16 vCPUs (Intel Xeon).", "Our DFT code, r²SCAN single point with density of states (28 atoms, 50 k-points, 400-point k-mesh for the density of states): 47 s on 16 vCPUs (Intel Xeon).", "Our DFT code, r²SCAN+SOC single point with density of states (28 atoms, 50 k-points, 400-point k-mesh for the density of states): 4.2 min on 16 vCPUs (Intel Xeon).", "Together these used 4.6 vCPU-hours."]}}